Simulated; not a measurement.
{"material": "amorphous Ga₂O₃ on GaSb", "family": "amorphous insulators on silicon, germanium and other cubic channels", "design": {"channel": "GaSb", "host": "Ga", "guest": null, "share": 0.3, "nitrogen": 0}, "what": "one periodic stack of amorphous Ga₂O₃ and GaSb(001), with two interfaces", "formula": "Ga122O123Sb40", "method": "A stack is periodic, with two abrupt interfaces on GaSb(001), and has no native oxide, interlayer, hydrogen or fixed charge. Both of the channel's faces end in Ga. The insulator has just enough extra anions to take the electrons of the faces' cut bonds. The insulator was melted and quenched between the faces by the learned potential PET-MAD, with every mass set to 25 u, under restraints that keep the channel whole, its back bonds free of anions, the anions apart and the film unpolarised. Then r²SCAN relaxed it for up to about eight steps at one k-point, with the channel's inner planes held, and lined up the two sides by the potentials at their atoms. The insulator's edges are medians over 6 cells of the glass alone, which PET-MAD quenched and r²SCAN relaxed. They are from PBE0 with 1/ε∞ of exact exchange, in one snapshot of PET-MAD's zero-point and 300 K vibrations. The channel's edges are HSE06's at r²SCAN's lattice, with the valence edge raised as spin–orbit coupling raises r²SCAN's. The code is our DFT code, but for the channel's lattice and spin–orbit shift and the glass's ε∞, which are VASP's.", "check_against_measurements": {"summary": "This method failed its check, against internal photoemission from one group on 12 channels and photoemission from seven groups on silicon. Between channels, a change in the insulator's conduction edge over the channel's valence edge was 0.68 eV off (root mean square), where 0.5 was allowed and predicting no change gives 0.70. A change of insulator was 0.69 eV off for electrons, against 0.64, and 0.87 for holes, against 0.92. Without silica, both were about twice as far off as predicting no change. Against internal photoemission, the conduction edges of insulators other than silica lay 0.5 eV too low on silicon, on average, and 0.5 eV too high on germanium. Barriers for holes were 0.7 eV too high on average, and Al₂O₃'s and HfO₂'s on silicon 0.9 to 2.3 eV too high. Nine of the alloy channels weren't compared, SiGe among them. The channel's gap, which the barrier for electrons subtracts, is unchecked, as are the density, the permittivity and the bonds.", "properties": {}}, "caveats": ["The potential feels no long-range field, and it sets where the ions near the interface end up, and so the interface's dipole. Melting eight pairs again in r²SCAN moved their mean barriers by up to 0.7 eV, and the standard errors leave that out.", "A stack has a gap if r²SCAN gives it over 0.3 eV at its one k-point. The others are averaged in, and the mean is unsound if they are the majority.", "By our own rule, a cell is partly crystallised if its cations' strongest Bragg peak is over half a perfect crystal's. Glassy ones have 0.15 to 0.4 of it, and some lie between.", "The hybrid's gaps of these glasses can miss those of real films by about 2 eV either way. Silica's is 9.9 eV against a measured 8.9 (Afanas'ev and Stesmans, 2000)."], "this_stack": {"electron_barrier_ev": -0.159, "hole_barrier_ev": 4.329, "r2scan_gap_at_one_k_point_ev": 0.254}, "mean_of_all_stacks": {"electron_barrier_ev": -0.024, "hole_barrier_ev": 4.194, "percent_with_a_gap": 70.0}, "partly_crystallised": false, "strongest_bragg_peak_of_the_cations": 0.154, "mean_atom_of_the_channel_faces": {"bonds_to_insulator_anions": 2.062, "bonds_to_insulator_cations": 0.125, "bonds_along_the_face": 0.0, "share_with_under_four_bonds": 0.0}, "largest_force_left_ev_angstrom": 0.06, "quench_ps": 15.0, "structure_from_learned_potential": {"lattice_angstrom": [[12.272, 0.0, 0.0], [0.0, 12.272, 0.0], [0.0, 0.0, 34.046]], "sites_fractional": [["Ga", 0.0393, 0.0312, 0.4574], ["Ga", 0.2566, 0.2295, 0.4464], ["Ga", 0.9902, 0.4582, 0.4565], ["Ga", 0.2395, 0.7437, 0.4455], ["Ga", 0.5323, 0.0038, 0.4524], ["Ga", 0.7706, 0.2807, 0.4513], ["Ga", 0.5078, 0.5243, 0.443], ["Ga", 0.741, 0.6791, 0.4673], ["Sb", 0.1381, 0.3754, 0.4075], ["Sb", 0.3873, 0.1109, 0.4039], ["Sb", 0.1211, 0.8841, 0.4061], ["Sb", 0.3819, 0.6447, 0.3998], ["Sb", 0.6305, 0.3813, 0.4044], ["Sb", 0.8792, 0.1259, 0.411], ["Sb", 0.6507, 0.8673, 0.4095], ["Sb", 0.8801, 0.6119, 0.4107], ["Ga", 0.0039, 0.2519, 0.3636], ["Ga", 0.2496, 0.0009, 0.36], ["Ga", 0.9972, 0.7505, 0.3632], ["Ga", 0.2555, 0.5056, 0.3613], ["Ga", 0.5019, 0.2496, 0.3614], ["Ga", 0.7549, 0.0013, 0.3628], ["Ga", 0.5148, 0.7687, 0.3603], ["Ga", 0.7557, 0.5039, 0.3602], ["Sb", 0.125, 0.125, 0.3154], ["Sb", 0.375, 0.375, 0.3154], ["Sb", 0.125, 0.625, 0.3154], ["Sb", 0.375, 0.875, 0.3154], ["Sb", 0.625, 0.125, 0.3154], ["Sb", 0.875, 0.375, 0.3154], ["Sb", 0.625, 0.625, 0.3154], ["Sb", 0.875, 0.875, 0.3154], ["Ga", 0.0, 0.0, 0.2703], ["Ga", 0.25, 0.25, 0.2703], ["Ga", 0.0, 0.5, 0.2703], ["Ga", 0.25, 0.75, 0.2703], ["Ga", 0.5, 0.0, 0.2703], ["Ga", 0.75, 0.25, 0.2703], ["Ga", 0.5, 0.5, 0.2703], ["Ga", 0.75, 0.75, 0.2703], ["Sb", 0.125, 0.375, 0.2253], ["Sb", 0.375, 0.125, 0.2253], ["Sb", 0.125, 0.875, 0.2253], ["Sb", 0.375, 0.625, 0.2253], ["Sb", 0.625, 0.375, 0.2253], ["Sb", 0.875, 0.125, 0.2253], ["Sb", 0.625, 0.875, 0.2253], ["Sb", 0.875, 0.625, 0.2253], ["Ga", 0.0, 0.25, 0.1802], ["Ga", 0.25, 0.0, 0.1802], ["Ga", 0.0, 0.75, 0.1802], ["Ga", 0.25, 0.5, 0.1802], ["Ga", 0.5, 0.25, 0.1802], ["Ga", 0.75, 0.0, 0.1802], ["Ga", 0.5, 0.75, 0.1802], ["Ga", 0.75, 0.5, 0.1802], ["Sb", 0.125, 0.125, 0.1352], ["Sb", 0.375, 0.375, 0.1352], ["Sb", 0.125, 0.625, 0.1352], ["Sb", 0.375, 0.875, 0.1352], ["Sb", 0.625, 0.125, 0.1352], ["Sb", 0.875, 0.375, 0.1352], ["Sb", 0.625, 0.625, 0.1352], ["Sb", 0.875, 0.875, 0.1352], ["Ga", 0.0011, 0.0003, 0.0883], ["Ga", 0.2487, 0.2486, 0.0906], ["Ga", 0.999, 0.5002, 0.089], ["Ga", 0.2466, 0.7529, 0.0907], ["Ga", 0.5017, 0.9985, 0.0876], ["Ga", 0.7522, 0.2496, 0.0861], ["Ga", 0.5142, 0.4873, 0.0914], ["Ga", 0.7424, 0.7532, 0.0883], ["Sb", 0.1208, 0.3662, 0.0452], ["Sb", 0.3688, 0.1219, 0.0447], ["Sb", 0.1317, 0.8816, 0.0429], ["Sb", 0.3828, 0.6204, 0.0565], ["Sb", 0.6362, 0.3818, 0.0383], ["Sb", 0.8706, 0.1133, 0.0402], ["Sb", 0.6229, 0.8765, 0.0373], ["Sb", 0.8751, 0.6327, 0.0459], ["Ga", 0.029, 0.2083, 0.9995], ["Ga", 0.2307, 0.0194, 0.9929], ["Ga", 0.9783, 0.783, 0.0024], ["Ga", 0.2846, 0.474, 0.0141], ["Ga", 0.4768, 0.267, 0.0032], ["Ga", 0.7759, 0.9654, 0.9866], ["Ga", 0.469, 0.7534, 0.004], ["Ga", 0.775, 0.5194, 0.991], ["Ga", 0.7626, 0.4496, 0.7829], ["O", 0.9011, 0.7531, 0.8156], ["O", 0.6633, 0.4785, 0.5443], ["O", 0.1274, 0.8265, 0.618], ["O", 0.8909, 0.6545, 0.9001], ["O", 0.7172, 0.2608, 0.667], ["O", 0.3294, 0.6611, 0.8998], ["O", 0.545, 0.0998, 0.6454], ["O", 0.7051, 0.7099, 0.8584], ["O", 0.0628, 0.6206, 0.614], ["O", 0.1341, 0.6423, 0.4573], ["O", 0.9313, 0.8614, 0.6527], ["O", 0.2586, 0.5322, 0.9643], ["O", 0.6606, 0.8138, 0.7797], ["O", 0.4514, 0.0173, 0.8009], ["O", 0.3498, 0.8102, 0.7793], ["O", 0.8884, 0.6347, 0.6643], ["Ga", 0.8083, 0.891, 0.6189], ["Ga", 0.4276, 0.1672, 0.5175], ["Ga", 0.9744, 0.6745, 0.8534], ["O", 0.4827, 0.6454, 0.9638], ["Ga", 0.5648, 0.5519, 0.9348], ["O", 0.3247, 0.792, 0.6862], ["Ga", 0.3817, 0.5282, 0.8665], ["Ga", 0.1116, 0.3821, 0.5406], ["O", 0.2595, 0.5622, 0.7477], ["O", 0.6478, 0.2969, 0.9154], ["O", 0.8401, 0.6102, 0.5034], ["O", 0.3076, 0.3135, 0.6748], ["O", 0.7341, 0.2635, 0.5044], ["O", 0.2818, 0.4871, 0.6161], ["O", 0.1507, 0.1318, 0.4657], ["O", 0.6805, 0.6769, 0.7077], ["Ga", 0.0966, 0.2076, 0.6066], ["O", 0.0432, 0.4885, 0.509], ["O", 0.3727, 0.094, 0.8774], ["Ga", 0.6271, 0.1588, 0.9267], ["Ga", 0.8156, 0.5113, 0.5435], ["O", 0.0454, 0.5567, 0.7552], ["O", 0.3043, 0.2232, 0.7879], ["O", 0.4905, 0.3105, 0.5292], ["Ga", 0.6793, 0.1, 0.6649], ["Ga", 0.1296, 0.4883, 0.6235], ["O", 0.8356, 0.5025, 0.7363], ["Ga", 0.6597, 0.3689, 0.6362], ["O", 0.7677, 0.0383, 0.6246], ["O", 0.1036, 0.3466, 0.7378], ["Ga", 0.8397, 0.0355, 0.8156], ["O", 0.5733, 0.7344, 0.5542], ["O", 0.9689, 0.9883, 0.8327], ["Ga", 0.1225, 0.4357, 0.8665], ["O", 0.0808, 0.2296, 0.6616], ["Ga", 0.4004, 0.5125, 0.735], ["Ga", 0.0134, 0.9896, 0.6494], ["Ga", 0.6254, 0.8639, 0.526], ["O", 0.0419, 0.2039, 0.8088], ["O", 0.4354, 0.5343, 0.5401], ["O", 0.8307, 0.6345, 0.5771], ["Ga", 0.3273, 0.0337, 0.5817], ["Ga", 0.6976, 0.9533, 0.8976], ["O", 0.7243, 0.7719, 0.6306], ["Ga", 0.4721, 0.7829, 0.5914], ["Ga", 0.4242, 0.3279, 0.7953], ["Ga", 0.3695, 0.1479, 0.9293], ["O", 0.2685, 0.2593, 0.9285], ["O", 0.3354, 0.7883, 0.9816], ["O", 0.9043, 0.3938, 0.7978], ["O", 0.2771, 0.8032, 0.4918], ["O", 0.7512, 0.7983, 0.5051], ["O", 0.0185, 0.7338, 0.5356], ["Ga", 0.0239, 0.6301, 0.9287], ["O", 0.1382, 0.9654, 0.6773], ["Ga", 0.9672, 0.4195, 0.7483], ["O", 0.7515, 0.9409, 0.8466], ["Ga", 0.227, 0.8642, 0.8054], ["O", 0.6539, 0.5274, 0.8896], ["O", 0.7372, 0.9085, 0.695], ["O", 0.8523, 0.1277, 0.5476], ["Ga", 0.6754, 0.2567, 0.8101], ["O", 0.3765, 0.3715, 0.9871], ["O", 0.5075, 0.3488, 0.6285], ["O", 0.1316, 0.1204, 0.9741], ["O", 0.4827, 0.6474, 0.843], ["O", 0.008, 0.2615, 0.9489], ["Ga", 0.9448, 0.3822, 0.9261], ["O", 0.4964, 0.1761, 0.956], ["O", 0.3036, 0.2492, 0.4989], ["Ga", 0.6352, 0.328, 0.537], ["O", 0.109, 0.7168, 0.6943], ["Ga", 0.3303, 0.6626, 0.953], ["O", 0.0628, 0.2979, 0.8766], ["O", 0.6993, 0.8327, 0.9269], ["O", 0.5396, 0.8781, 0.7192], ["Ga", 0.9963, 0.7893, 0.7728], ["O", 0.6538, 0.237, 0.5841], ["O", 0.2513, 0.4359, 0.5394], ["Ga", 0.5134, 0.2016, 0.6101], ["Ga", 0.5679, 0.5938, 0.5312], ["O", 0.0908, 0.3635, 0.5958], ["Ga", 0.1045, 0.6287, 0.5077], ["Ga", 0.3817, 0.4168, 0.6494], ["O", 0.5951, 0.0643, 0.8834], ["O", 0.2698, 0.627, 0.8264], ["O", 0.4525, 0.4694, 0.914], ["O", 0.1417, 0.0814, 0.8843], ["Ga", 0.9345, 0.2888, 0.8369], ["Ga", 0.7499, 0.6987, 0.9124], ["Ga", 0.1131, 0.7287, 0.5789], ["Ga", 0.3203, 0.4103, 0.9349], ["Ga", 0.141, 0.5855, 0.7138], ["O", 0.1217, 0.4731, 0.6768], ["O", 0.8038, 0.9753, 0.7668], ["O", 0.4007, 0.4396, 0.4622], ["O", 0.4466, 0.3794, 0.7457], ["O", 0.8047, 0.1825, 0.8236], ["Ga", 0.8655, 0.7433, 0.5388], ["O", 0.2603, 0.4508, 0.8861], ["O", 0.8902, 0.7664, 0.7347], ["O", 0.8705, 0.3839, 0.559], ["Ga", 0.7547, 0.2455, 0.7203], ["O", 0.8813, 0.8842, 0.5701], ["Ga", 0.1673, 0.1288, 0.5211], ["Ga", 0.1453, 0.998, 0.73], ["O", 0.3232, 0.9841, 0.6308], ["O", 0.8641, 0.3534, 0.8806], ["Ga", 0.6372, 0.8008, 0.6767], ["O", 0.0489, 0.4874, 0.9159], ["Ga", 0.8314, 0.6396, 0.7144], ["O", 0.6538, 0.9712, 0.5603], ["Ga", 0.158, 0.2746, 0.7823], ["Ga", 0.7572, 0.8052, 0.8217], ["Ga", 0.3918, 0.8669, 0.729], ["Ga", 0.9525, 0.0162, 0.5563], ["O", 0.5353, 0.1173, 0.4861], ["O", 0.2582, 0.8634, 0.8602], ["O", 0.9017, 0.2796, 0.7236], ["O", 0.2021, 0.1424, 0.5755], ["Ga", 0.8904, 0.2712, 0.5248], ["O", 0.6967, 0.611, 0.956], ["O", 0.8883, 0.8757, 0.9768], ["Ga", 0.3296, 0.0764, 0.7801], ["O", 0.0502, 0.2467, 0.5308], ["O", 0.1222, 0.1427, 0.7376], ["Ga", 0.6188, 0.6829, 0.7569], ["Ga", 0.8835, 0.9243, 0.7192], ["O", 0.5092, 0.8913, 0.4916], ["O", 0.9304, 0.0543, 0.6904], ["O", 0.6944, 0.5075, 0.6346], ["Ga", 0.014, 0.7241, 0.654], ["Ga", 0.3151, 0.563, 0.5699], ["Ga", 0.3955, 0.6764, 0.8], ["O", 0.0576, 0.6862, 0.9742], ["Ga", 0.3754, 0.3983, 0.5115], ["O", 0.4295, 0.1426, 0.5725], ["O", 0.7262, 0.0492, 0.942], ["Ga", 0.2397, 0.8806, 0.6507], ["O", 0.048, 0.0165, 0.515], ["Ga", 0.4936, 0.0919, 0.844], ["Ga", 0.7772, 0.6266, 0.6269], ["O", 0.4312, 0.4488, 0.8244], ["O", 0.6864, 0.1062, 0.7197], ["O", 0.3648, 0.6809, 0.6053], ["Ga", 0.3989, 0.6811, 0.6588], ["O", 0.0556, 0.5556, 0.838], ["O", 0.2058, 0.6487, 0.5487], ["O", 0.518, 0.7683, 0.6446], ["O", 0.5312, 0.2234, 0.8181], ["Ga", 0.17, 0.33, 0.6889], ["Ga", 0.7222, 0.0958, 0.5738], ["O", 0.1993, 0.0131, 0.803], ["O", 0.4132, 0.5435, 0.6803], ["O", 0.8371, 0.4255, 0.9583], ["O", 0.9013, 0.3417, 0.4724], ["O", 0.6802, 0.579, 0.7907], ["O", 0.3025, 0.0127, 0.9427], ["O", 0.3, 0.9883, 0.7356], ["O", 0.1738, 0.4032, 0.8119], ["O", 0.6017, 0.6111, 0.4778], ["Ga", 0.2624, 0.9896, 0.8898], ["Ga", 0.6208, 0.5909, 0.8413], ["Ga", 0.0027, 0.1798, 0.7073], ["Ga", 0.1242, 0.2059, 0.9184], ["Ga", 0.7198, 0.3895, 0.8851], ["Ga", 0.0835, 0.0755, 0.8331], ["O", 0.401, 0.8913, 0.5659], ["O", 0.0233, 0.922, 0.7475], ["O", 0.6929, 0.3949, 0.831], ["O", 0.6954, 0.3218, 0.7608], ["O", 0.0848, 0.7228, 0.8884], ["Ga", 0.2224, 0.7151, 0.8701], ["O", 0.0106, 0.0721, 0.6045], ["Ga", 0.1583, 0.548, 0.7948], ["O", 0.1221, 0.761, 0.7985], ["Ga", 0.6655, 0.9496, 0.7426], ["Ga", 0.3681, 0.897, 0.5128], ["O", 0.3098, 0.0386, 0.5224], ["O", 0.4737, 0.6395, 0.7549]]}, "structure_after_r2scan": {"lattice_angstrom": [[12.272, 0.0, 0.0], [0.0, 12.272, 0.0], [0.0, 0.0, 34.046]], "sites_fractional": [["Ga", 0.0343, 0.0293, 0.4566], ["Ga", 0.2518, 0.2255, 0.4458], ["Ga", 0.9863, 0.4545, 0.4552], ["Ga", 0.2377, 0.7448, 0.4462], ["Ga", 0.5291, 0.0014, 0.4543], ["Ga", 0.7662, 0.2792, 0.4499], ["Ga", 0.501, 0.5208, 0.4429], ["Ga", 0.7326, 0.6753, 0.4667], ["Sb", 0.1368, 0.3736, 0.4075], ["Sb", 0.3863, 0.1078, 0.4049], ["Sb", 0.1193, 0.883, 0.4064], ["Sb", 0.3793, 0.6451, 0.4005], ["Sb", 0.6266, 0.3812, 0.4045], ["Sb", 0.8756, 0.1241, 0.4112], ["Sb", 0.6487, 0.8663, 0.4106], ["Sb", 0.8762, 0.6086, 0.4113], ["Ga", 0.0028, 0.2505, 0.3633], ["Ga", 0.2486, 0.9992, 0.3599], ["Ga", 0.9952, 0.7482, 0.3635], ["Ga", 0.255, 0.5056, 0.3613], ["Ga", 0.5, 0.2477, 0.3613], ["Ga", 0.7528, 0.9992, 0.3624], ["Ga", 0.5128, 0.7667, 0.3603], ["Ga", 0.7535, 0.5022, 0.3598], ["Sb", 0.125, 0.125, 0.3154], ["Sb", 0.375, 0.375, 0.3154], ["Sb", 0.125, 0.625, 0.3154], ["Sb", 0.375, 0.875, 0.3154], ["Sb", 0.625, 0.125, 0.3154], ["Sb", 0.875, 0.375, 0.3154], ["Sb", 0.625, 0.625, 0.3154], ["Sb", 0.875, 0.875, 0.3154], ["Ga", 0.0, 0.0, 0.2703], ["Ga", 0.25, 0.25, 0.2703], ["Ga", 0.0, 0.5, 0.2703], ["Ga", 0.25, 0.75, 0.2703], ["Ga", 0.5, 0.0, 0.2703], ["Ga", 0.75, 0.25, 0.2703], ["Ga", 0.5, 0.5, 0.2703], ["Ga", 0.75, 0.75, 0.2703], ["Sb", 0.125, 0.375, 0.2253], ["Sb", 0.375, 0.125, 0.2253], ["Sb", 0.125, 0.875, 0.2253], ["Sb", 0.375, 0.625, 0.2253], ["Sb", 0.625, 0.375, 0.2253], ["Sb", 0.875, 0.125, 0.2253], ["Sb", 0.625, 0.875, 0.2253], ["Sb", 0.875, 0.625, 0.2253], ["Ga", 0.0, 0.25, 0.1802], ["Ga", 0.25, 0.0, 0.1802], ["Ga", 0.0, 0.75, 0.1802], ["Ga", 0.25, 0.5, 0.1802], ["Ga", 0.5, 0.25, 0.1802], ["Ga", 0.75, 0.0, 0.1802], ["Ga", 0.5, 0.75, 0.1802], ["Ga", 0.75, 0.5, 0.1802], ["Sb", 0.125, 0.125, 0.1352], ["Sb", 0.375, 0.375, 0.1352], ["Sb", 0.125, 0.625, 0.1352], ["Sb", 0.375, 0.875, 0.1352], ["Sb", 0.625, 0.125, 0.1352], ["Sb", 0.875, 0.375, 0.1352], ["Sb", 0.625, 0.625, 0.1352], ["Sb", 0.875, 0.875, 0.1352], ["Ga", 0.9996, 0.0004, 0.0891], ["Ga", 0.2496, 0.2479, 0.0907], ["Ga", 0.997, 0.5019, 0.0891], ["Ga", 0.243, 0.7557, 0.0915], ["Ga", 0.5024, 0.9984, 0.0877], ["Ga", 0.7513, 0.2491, 0.0871], ["Ga", 0.5122, 0.4904, 0.0915], ["Ga", 0.7426, 0.7497, 0.0866], ["Sb", 0.1202, 0.3671, 0.046], ["Sb", 0.3686, 0.1208, 0.0432], ["Sb", 0.1256, 0.8818, 0.0425], ["Sb", 0.3794, 0.6237, 0.0567], ["Sb", 0.6335, 0.3788, 0.0376], ["Sb", 0.8677, 0.1136, 0.0407], ["Sb", 0.6189, 0.877, 0.0365], ["Sb", 0.8735, 0.6259, 0.0416], ["Ga", 0.0256, 0.2111, 0.0026], ["Ga", 0.2268, 0.0197, 0.9935], ["Ga", 0.9699, 0.7882, 0.0011], ["Ga", 0.2805, 0.4779, 0.0152], ["Ga", 0.4728, 0.2696, 0.0022], ["Ga", 0.7703, 0.973, 0.9878], ["Ga", 0.4567, 0.7622, 0.0046], ["Ga", 0.7624, 0.5062, 0.9882], ["Ga", 0.7438, 0.4519, 0.7815], ["O", 0.8902, 0.7541, 0.8152], ["O", 0.6544, 0.4735, 0.5444], ["O", 0.1125, 0.8198, 0.618], ["O", 0.8772, 0.652, 0.9005], ["O", 0.6942, 0.2695, 0.6726], ["O", 0.3165, 0.6654, 0.9009], ["O", 0.5375, 0.099, 0.6451], ["O", 0.7013, 0.6897, 0.8533], ["O", 0.045, 0.6177, 0.6133], ["O", 0.1337, 0.6408, 0.4567], ["O", 0.9086, 0.8613, 0.6483], ["O", 0.2508, 0.5356, 0.9655], ["O", 0.6444, 0.8153, 0.7797], ["O", 0.436, 0.0241, 0.7978], ["O", 0.3365, 0.8167, 0.7817], ["O", 0.8702, 0.638, 0.6636], ["Ga", 0.7816, 0.8949, 0.6108], ["Ga", 0.4186, 0.1647, 0.519], ["Ga", 0.9579, 0.6719, 0.8534], ["O", 0.4663, 0.6568, 0.9638], ["Ga", 0.5494, 0.5595, 0.9388], ["O", 0.3056, 0.7929, 0.6873], ["Ga", 0.3746, 0.5313, 0.8685], ["Ga", 0.1017, 0.379, 0.5404], ["O", 0.2394, 0.5643, 0.7471], ["O", 0.6533, 0.2715, 0.8889], ["O", 0.8314, 0.6058, 0.5036], ["O", 0.2893, 0.3149, 0.6775], ["O", 0.7277, 0.2635, 0.5033], ["O", 0.2654, 0.4857, 0.6174], ["O", 0.146, 0.1284, 0.4652], ["O", 0.6633, 0.6818, 0.7072], ["Ga", 0.0829, 0.205, 0.6071], ["O", 0.0389, 0.4853, 0.5079], ["O", 0.3585, 0.0977, 0.8764], ["Ga", 0.6197, 0.1547, 0.9198], ["Ga", 0.8057, 0.5082, 0.5438], ["O", 0.0284, 0.5593, 0.7554], ["O", 0.2881, 0.2275, 0.787], ["O", 0.4818, 0.3079, 0.5294], ["Ga", 0.6692, 0.1016, 0.6666], ["Ga", 0.1118, 0.4867, 0.6234], ["O", 0.8182, 0.504, 0.7341], ["Ga", 0.6359, 0.3829, 0.6461], ["O", 0.7596, 0.0445, 0.6258], ["O", 0.0839, 0.3476, 0.7386], ["Ga", 0.8206, 0.0363, 0.8175], ["O", 0.563, 0.7278, 0.5557], ["O", 0.9528, 0.9999, 0.8345], ["Ga", 0.1156, 0.4375, 0.8677], ["O", 0.0612, 0.2301, 0.6623], ["Ga", 0.3813, 0.5185, 0.736], ["Ga", 0.986, 0.9898, 0.6491], ["Ga", 0.6192, 0.8552, 0.5284], ["O", 0.0317, 0.2134, 0.8123], ["O", 0.4261, 0.5296, 0.5414], ["O", 0.8158, 0.6339, 0.5771], ["Ga", 0.3143, 0.0346, 0.5829], ["Ga", 0.6802, 0.9425, 0.8975], ["O", 0.7051, 0.7767, 0.6297], ["Ga", 0.4617, 0.7788, 0.5927], ["Ga", 0.4115, 0.3306, 0.7968], ["Ga", 0.3645, 0.1519, 0.9286], ["O", 0.2639, 0.2625, 0.9308], ["O", 0.321, 0.7977, 0.9828], ["O", 0.8868, 0.3989, 0.7958], ["O", 0.2751, 0.7992, 0.4937], ["O", 0.7423, 0.7935, 0.5055], ["O", 0.0108, 0.7278, 0.5342], ["Ga", 0.0121, 0.6358, 0.9286], ["O", 0.1129, 0.9636, 0.6769], ["Ga", 0.9487, 0.4234, 0.7471], ["O", 0.7393, 0.9336, 0.8469], ["Ga", 0.2106, 0.8691, 0.8065], ["O", 0.6419, 0.5356, 0.8944], ["O", 0.7181, 0.9128, 0.6968], ["O", 0.8424, 0.1238, 0.5463], ["Ga", 0.6558, 0.2735, 0.8275], ["O", 0.3738, 0.3771, 0.9879], ["O", 0.4923, 0.3488, 0.6314], ["O", 0.1263, 0.1233, 0.9752], ["O", 0.475, 0.6449, 0.8436], ["O", 0.9947, 0.2624, 0.9524], ["Ga", 0.9456, 0.3749, 0.922], ["O", 0.497, 0.1918, 0.9503], ["O", 0.2952, 0.2446, 0.4994], ["Ga", 0.6269, 0.3233, 0.5362], ["O", 0.0872, 0.7178, 0.6933], ["Ga", 0.313, 0.6711, 0.9545], ["O", 0.0629, 0.3027, 0.8836], ["O", 0.6717, 0.8155, 0.9217], ["O", 0.5197, 0.8818, 0.7204], ["Ga", 0.9818, 0.7884, 0.772], ["O", 0.6402, 0.2273, 0.5813], ["O", 0.2431, 0.4292, 0.5407], ["Ga", 0.5063, 0.2025, 0.6102], ["Ga", 0.5584, 0.5884, 0.5315], ["O", 0.0795, 0.3601, 0.5958], ["Ga", 0.1005, 0.625, 0.5066], ["Ga", 0.3632, 0.416, 0.651], ["O", 0.5769, 0.0522, 0.881], ["O", 0.258, 0.6307, 0.8266], ["O", 0.4451, 0.4713, 0.9159], ["O", 0.13, 0.0833, 0.8872], ["Ga", 0.9086, 0.2876, 0.8317], ["Ga", 0.7301, 0.6834, 0.9095], ["Ga", 0.1008, 0.7228, 0.5784], ["Ga", 0.3122, 0.4138, 0.9365], ["Ga", 0.1211, 0.5879, 0.7132], ["O", 0.102, 0.4729, 0.6769], ["O", 0.7841, 0.9793, 0.7682], ["O", 0.3933, 0.4375, 0.4628], ["O", 0.4284, 0.3865, 0.7477], ["O", 0.7874, 0.1857, 0.8246], ["Ga", 0.8587, 0.7381, 0.5375], ["O", 0.2531, 0.4544, 0.8871], ["O", 0.872, 0.7685, 0.7348], ["O", 0.8646, 0.3819, 0.5583], ["Ga", 0.7286, 0.2463, 0.7271], ["O", 0.8784, 0.8801, 0.5679], ["Ga", 0.1592, 0.1284, 0.5207], ["Ga", 0.123, 0.9995, 0.7291], ["O", 0.301, 0.9837, 0.6314], ["O", 0.8628, 0.3576, 0.8764], ["Ga", 0.6225, 0.8057, 0.6766], ["O", 0.0381, 0.4928, 0.9173], ["Ga", 0.8133, 0.643, 0.7135], ["O", 0.6661, 0.9513, 0.5669], ["Ga", 0.1438, 0.2824, 0.7835], ["Ga", 0.7426, 0.7993, 0.821], ["Ga", 0.3726, 0.8684, 0.7302], ["Ga", 0.9452, 0.014, 0.555], ["O", 0.5307, 0.1099, 0.4908], ["O", 0.244, 0.8661, 0.861], ["O", 0.8787, 0.2786, 0.7252], ["O", 0.1891, 0.141, 0.576], ["Ga", 0.8819, 0.2697, 0.5235], ["O", 0.6838, 0.6102, 0.9599], ["O", 0.8752, 0.8771, 0.9752], ["Ga", 0.3093, 0.0801, 0.7797], ["O", 0.0413, 0.2445, 0.5297], ["O", 0.099, 0.1428, 0.7382], ["Ga", 0.5994, 0.6867, 0.7561], ["Ga", 0.8623, 0.9274, 0.7216], ["O", 0.5059, 0.8886, 0.4943], ["O", 0.9088, 0.0542, 0.6914], ["O", 0.6706, 0.5179, 0.6371], ["Ga", 0.9948, 0.729, 0.652], ["Ga", 0.3048, 0.5572, 0.5706], ["Ga", 0.3851, 0.6847, 0.8027], ["O", 0.0573, 0.7024, 0.9708], ["Ga", 0.3661, 0.3947, 0.5117], ["O", 0.4155, 0.1445, 0.5746], ["O", 0.7131, 0.0444, 0.9393], ["Ga", 0.2177, 0.8802, 0.6514], ["O", 0.0421, 0.0151, 0.5145], ["Ga", 0.4768, 0.0916, 0.8425], ["Ga", 0.7589, 0.6325, 0.6264], ["O", 0.4297, 0.4465, 0.8283], ["O", 0.6653, 0.1073, 0.7215], ["O", 0.3544, 0.6767, 0.6061], ["Ga", 0.3819, 0.6827, 0.6599], ["O", 0.0428, 0.5549, 0.8383], ["O", 0.1962, 0.6427, 0.5495], ["O", 0.5009, 0.7707, 0.6466], ["O", 0.5136, 0.2279, 0.8209], ["Ga", 0.15, 0.33, 0.6897], ["Ga", 0.715, 0.0952, 0.5743], ["O", 0.1845, 0.0187, 0.806], ["O", 0.3965, 0.5444, 0.6813], ["O", 0.8053, 0.4202, 0.9443], ["O", 0.8961, 0.3393, 0.4714], ["O", 0.6566, 0.5767, 0.7861], ["O", 0.2981, 0.0173, 0.9428], ["O", 0.2763, 0.9875, 0.7366], ["O", 0.1661, 0.4089, 0.8124], ["O", 0.5937, 0.6077, 0.4785], ["Ga", 0.2514, 0.9926, 0.8908], ["Ga", 0.6086, 0.5693, 0.8397], ["Ga", 0.9801, 0.1812, 0.7078], ["Ga", 0.1186, 0.2066, 0.9233], ["Ga", 0.7269, 0.4049, 0.8942], ["Ga", 0.0699, 0.0829, 0.8367], ["O", 0.398, 0.8926, 0.5681], ["O", 0.0032, 0.9242, 0.7486], ["O", 0.6856, 0.4233, 0.835], ["O", 0.6752, 0.3203, 0.7689], ["O", 0.0701, 0.7244, 0.8865], ["Ga", 0.2097, 0.7171, 0.8707], ["O", 0.9962, 0.0724, 0.6043], ["Ga", 0.1437, 0.5536, 0.7951], ["O", 0.1116, 0.7629, 0.7953], ["Ga", 0.6443, 0.9528, 0.744], ["Ga", 0.3636, 0.895, 0.5149], ["O", 0.3011, 0.0351, 0.5243], ["O", 0.4527, 0.6467, 0.7552]]}, "definitions": "The barrier for holes is the channel's valence edge less the insulator's, and that for electrons is the insulator's conduction edge less the channel's. By our own rule, the glass's valence edge passes over one filled level for every 20 anions, which in oxides usually puts it 0.2 to 0.7 eV under the highest, and with nitrogen can put it further. Its conduction edge passes over up to as many empty levels that are spread over fewer than ten atoms.", "run_times": ["r²SCAN and HSE06 on the channel's crystal in our DFT code (8 atoms): 64 s on 16 vCPUs (AMD EPYC).", "melt, quench and vibrations of the glass with PET-MAD, 6 runs (125 atoms): 2,142 to 2,286 s each on 4 vCPUs (AMD EPYC).", "r²SCAN relaxation of the glass in our DFT code, 6 runs (125 atoms): 135 to 645 s each on 16 vCPUs (AMD EPYC, Intel Xeon).", "levels of the glass in our DFT code, once with HSE06 and twice with dielectric-dependent PBE0, 6 runs (125 atoms): 434 to 827 s each on 16 vCPUs (AMD EPYC).", "melt and quench of the insulator on the channel with PET-MAD, 10 runs (285 atoms): 705 to 1,289 s each on 16 vCPUs (AMD EPYC, Intel Xeon).", "r²SCAN relaxation of the stack in our DFT code, 10 runs (285 atoms): 367 to 1,339 s each on 16 vCPUs (AMD EPYC, Intel Xeon)."]}